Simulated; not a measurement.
{"formula": "VPd3", "space_group": "Pm-3m", "property": "Bader charges", "method": {"name": "r²SCAN, with Bader's analysis of the density", "program": "our DFT code", "known_error": "In our tests on over 100 crystals, our DFT code's and VASP's mean charges of an element differed by 0.01 e in the median, and by about 0.3 e at most, in perchlorates, where our DFT code's match a calculation with all the electrons."}, "notes": ["A Bader charge is not an oxidation state: in a salt it's usually smaller, and in an alloy it also counts how the atoms share the space.", "Our own script averages the atoms' charges, and gives any maximum of the density on a bond between two like atoms of a non-metal or metalloid to those atoms.", "Electrons between the atoms, as in an electride, count as an atom's unless the density has a maximum there.", "The remaining notes are on the crystal's structure and ground state.", "r²SCAN can give a metal moments that are too large, or that the real one lacks, and can choose the wrong order."], "values": {"mean_charges_e": {"V": 1.26, "Pd": -0.42}, "mean_basin_volumes_Å3": {"V": 10.2, "Pd": 16.1}}, "structure": {"cell": {"a": 3.879}, "sites": [["V", "1a", 0, 0, 0], ["Pd", "3c", 0, 0.5, 0.5]], "relaxed_in": "r²SCAN", "starting_structure": "a calculated one from the Materials Project"}, "ground_state": {"method": "r²SCAN", "program": "our DFT code", "energy_above_hull_meV_per_atom": 0, "magnetic_order": "antiferromagnetic"}, "run_times": {"this_property": ["Our DFT code, r²SCAN single point with Bader charges (8 atoms, 9×9×9 k-mesh, spin-polarised): 43 s on 4 vCPUs (AMD EPYC)."]}}